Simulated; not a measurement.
{"formula": "Pd7O8", "space_group": "Pm-3", "property": "plasma frequency and Fermi velocity", "method": {"name": "r²SCAN", "program": "The DFT code and BoltzTraP2 26.3.1", "known_error": "In our tests on 28 metals, its plasma frequencies missed the measured ones by 13% in the median and were mostly too high, most of all in the magnets Fe and FeSn, at 1.7 and 2.6 times the measured."}, "notes": ["BoltzTraP2 interpolated the bands from 195 irreducible k-points. The sums over the Fermi surface are at 300 K, without spin–orbit coupling. The plasma frequency is Drude's, unscreened. All electrons are taken to have one mean free path λ, which isn't calculated. Correlations that make electrons heavier are left out.", "These are the figures of the magnetic order that is given, and can change much with that order.", "The remaining notes are on the crystal's structure and ground state.", "Without a U, r²SCAN can turn an insulating oxide or halide with moments into a metal.", "r²SCAN can give a metal moments that are too large, or that the real one lacks, and can choose the wrong order."], "structure": {"cell": {"a": 5.673}, "sites": [["Pd", "1a", 0, 0, 0], ["Pd", "6f", 0.2529, 0, 0.5], ["O", "8i", 0.2361, 0.2361, 0.2361]], "relaxed_in": "r²SCAN", "starting_structure": "a calculated one from the Materials Project"}, "values": {"plasma_frequency_eV": 2.37, "rms_fermi_velocity_1e5_m_per_s": 2.91, "resistivity_times_mean_free_path_1e-16_ohm_m2": 27.4, "spin_polarisation_of_current_percent": -31}, "ground_state": {"method": "r²SCAN", "program": "dft", "energy_above_hull_meV_per_atom": 73, "magnetic_order": "ferromagnetic"}, "notes_on_the_results": {"notes": ["The mean plasma frequency is 1.40 eV for the majority spin and 1.92 eV for the minority spin, which add in squares. In these sums the two spins have 0.16 and 0.15 states per eV and atom, with root-mean-square velocities of 2.40 and 3.35 × 10⁵ m/s. With one relaxation time, the current's spin polarisation is 31%, in favour of the minority spin."]}, "run_times": {"this_property": ["r²SCAN single point with band energies, 5 runs (15 atoms, 432 k-points, spin-polarised): from 17 s (bands at 69 k-points) to 58 s (bands at 320 k-points) on 16 vCPUs (Intel Xeon), summing to 2.8 min.", "BoltzTraP2, band interpolation and Boltzmann transport, 3 runs (15 atoms, 10 bands): from 3 s (35 irreducible k-points) to 4 s (195 irreducible k-points) on 4 vCPUs (AMD EPYC), summing to 11 s.", "Together these used 45 vCPU-minutes."]}}